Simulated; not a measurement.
{"formula": "TlUO3", "space_group": "Pm-3m", "property": "electric field gradients and quadrupole couplings", "method": {"name": "r²SCAN+U (U = 1 eV on uranium)", "program": "dft", "known_error": "In our tests on 74 crystals, none a known magnet or with a U, 83 quadrupole couplings lay typically 10% from the measured ones, but small ones can be far off, and in four salts with nearly degenerate d orbitals Fe's Mössbauer splittings were mostly 1.6 to 3 times too large."}, "notes": ["The gradients are for atoms at rest. Vzz is the tensor's principal value of largest size. A coupling is the size of eQVzz/h, for the isotope's tabulated quadrupole moment Q (Stone, IAEA, INDC(NDS)-0833, 2021).", "Spin–orbit coupling is left out, which can move the gradients at and beside Tl and U. In our tests it moved some heavy elements' by next to nothing, and Bi's in Bi₂Se₃ by over half.", "The gradients are those of the magnetic state, whose order, uneven filling of the orbitals or slight distortion can give a site a gradient or an asymmetry that the structure's symmetry forbids. Where it makes a site's atoms differ, the largest is given. An NQR line leaves out the hyperfine field of that order, which would split it.", "The remaining notes are on the crystal's structure and ground state.", "The ground state's moments on uranium are the spins alone, without the orbital moments that spin–orbit coupling brings. The real moments on uranium, and their order, may be quite different, or they may vanish.", "In our tests on UO₂, CeO₂ and CeF₃, the gap in r²SCAN+U was about 1 to 3 eV too narrow (against the measured gaps in Chen and Kaltsoyannis, J. Phys. Chem. C 126, 11426, 2022; Lukens et al., Chemical Science, 2023; and Itoh et al., Journal of Luminescence, 2009).", "With spin–orbit coupling a gap in r²SCAN+U is usually too narrow, so it needn't be nearer the real one than the gap without.", "r²SCAN+U can choose the wrong magnetic order, or give one to a crystal that really has none."], "caution": "The crystal's structure or ground state is in some doubt; see the notes after the results.", "values": {"sites": {"Tl": {"Vzz_1e21_V_per_m2": 0.0}, "U": {"Vzz_1e21_V_per_m2": 0.0}, "O": {"Vzz_1e21_V_per_m2": 1.27, "asymmetry": 0.0, "Vzz_axis": "along ⟨100⟩ (towards a neighbouring U)", "isotope": "17O", "quadrupole_coupling_size_MHz": 0.785, "highest_NQR_line_MHz": 0.236}}}, "structure": {"cell": {"a": 4.334}, "sites": [["Tl", "1a", 0, 0, 0], ["U", "1b", 0.5, 0.5, 0.5], ["O", "3c", 0, 0.5, 0.5]], "relaxed_in": "r²SCAN+U (U = 1 eV on uranium)", "starting_structure": "a calculated one from the Materials Project"}, "ground_state": {"method": "r²SCAN+U", "program": "dft", "energy_above_hull_meV_per_atom": 0, "magnetic_order": "antiferromagnetic"}, "notes_on_the_results": {"notes": ["Among the atoms of O, Vzz lies along 3 different directions.", "By Löwdin's projections, O's p orbital along the axis of Vzz holds 1.52 electrons, and the two across it 1.62 each on average. These counts move charge from anions to cations, so they compare only between sites with like neighbours, and to about 0.03 electron. In our tests an imbalance of under 0.2 electron followed the gradient poorly.", "The remaining notes are on the crystal's structure and ground state.", "The electrons with a U may settle in several states, and this is the lowest that a search found in this cell."]}, "run_times": {"this_property": ["r²SCAN+U single point with electric field gradients (10 atoms, 6×6×6 k-mesh, spin-polarised): 45 s on 4 vCPUs (Intel Xeon).", "r²SCAN+U single point (10 atoms, 6×6×6 k-mesh, spin-polarised): 39 s on 4 vCPUs (Intel Xeon).", "Together these used 5.6 vCPU-minutes."]}}